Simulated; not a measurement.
{"formula": "Sc5Mg2Ag2Zn", "space_group": "P4/mbm", "property": "electric field gradients and quadrupole couplings", "method": {"name": "r²SCAN", "program": "dft", "known_error": "In our tests on 74 crystals, 83 quadrupole couplings of various elements lay typically 10% from the measured ones, and within 25% four times in five, though small ones can be far off."}, "notes": ["The gradients are for atoms at rest. Vzz is the tensor's principal value of largest size. A coupling is the size of eQVzz/h, for the isotope's tabulated quadrupole moment Q (Stone, IAEA, INDC(NDS)-0833, 2021). A site's number counts its element's sites in the structure's order."], "caution": "Some of these results are doubtful; see the notes after them.", "structure": {"cell": {"a": 11.442, "c": 3.38}, "sites": [["Sc", "2c", 0, 0.5, 0.5], ["Sc", "8j", 0.0469, 0.1928, 0.5], ["Mg", "4g", 0.18, 0.68, 0], ["Ag", "4g", 0.3664, 0.8664, 0], ["Zn", "2a", 0, 0, 0]], "relaxed_in": "r²SCAN", "starting_structure": "a calculated one from the Alexandria database"}, "values": {"sites": {"Sc1": {"Vzz_1e21_V_per_m2": -3.07, "asymmetry": 0.28, "Vzz_axis": "at right angles to c", "isotope": "45Sc", "quadrupole_coupling_size_MHz": 16.3, "highest_NQR_line_MHz": 3.47}, "Sc2": {"Vzz_1e21_V_per_m2": 2.94, "asymmetry": 1.0, "isotope": "45Sc", "quadrupole_coupling_size_MHz": 15.7, "highest_NQR_line_MHz": 3.0}, "Mg": {"Vzz_1e21_V_per_m2": 0.05, "asymmetry": 0.12, "isotope": "25Mg", "quadrupole_coupling_size_MHz": 0.231, "highest_NQR_line_MHz": 0.069}, "Ag": {"Vzz_1e21_V_per_m2": -5.39, "asymmetry": 0.37}, "Zn": {"Vzz_1e21_V_per_m2": 0.52, "asymmetry": 0.0, "isotope": "67Zn", "quadrupole_coupling_size_MHz": 1.53, "highest_NQR_line_MHz": 0.46}}}, "ground_state": {"method": "r²SCAN", "program": "dft", "energy_above_hull_meV_per_atom": 88, "magnetic_order": "none"}, "notes_on_the_results": {"notes": ["At Mg, Ag and Zn, a coarser mesh of k-points may change the gradient by up to a quarter, or by 0.04 × 10²¹ V/m² where it is small.", "Where the asymmetry is near 1, Vzz's sign and axis say little."]}, "run_times": {"this_property": ["r²SCAN single point with electric field gradients, 2 runs (20 atoms): 26 s (180 k-points) and 91 s (416 k-points) on 16 vCPUs (Intel Xeon)."]}}